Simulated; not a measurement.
{"formula": "Cs2VF6", "space_group": "Immm", "property": "band gap", "method": {"name": "HSE06, without phonons or spin–orbit coupling", "program": "dft", "known_error": "In our tests on 44 magnetic insulators of 3d metals, HSE06 missed the measured gap, mostly an edge of absorption, by 0.7 eV on average, and was usually too wide."}, "notes": ["The least direct gap is taken within one spin.", "Excitations within a partly filled d shell can absorb light far below this gap.", "Coordinates of k are in the reciprocal axes of the conventional cell.", "The remaining notes are on the crystal's structure and ground state.", "r²SCAN+U can choose the wrong magnetic order, or give one to a crystal that really has none.", "A U can give moments to a compound with one d electron that really has none, as it does the metal SrVO₃, and VO₂, whose ions really pair.", "With a U, an order of the d orbitals can distort a crystal far more than it really does."], "caution": "The crystal's structure or ground state is in some doubt; see the notes after the results.", "values": {"band_gap_eV": 3.33, "gap_type": "indirect", "valence_top_at": "Γ", "conduction_bottom_at": "zone-boundary point k = (0, 0, 1)", "least_direct_gap_eV": 3.36, "least_direct_gap_at": "zone-boundary point k = (0, 0, 1)", "sizes_of_the_largest_moments_within_atomic_spheres_μB": {"V": 0.78}}, "structure": {"cell": {"a": 6.29, "b": 6.319, "c": 9.144}, "sites": [["Cs", "4i", 0, 0, 0.2495], ["V", "2b", 0, 0.5, 0.5], ["F", "4j", 0.5, 0, 0.2045], ["F", "8n", 0.2962, 0.2089, 0]], "relaxed_in": "r²SCAN+U (U = 1 eV on V)", "starting_structure": "a calculated one from the Materials Cloud three-dimensional crystals database, as copied in the data set Massive Atomic Diversity"}, "ground_state": {"method": "r²SCAN+U", "program": "dft", "energy_above_hull_meV_per_atom": 0, "band_gap_eV": 1.45, "magnetic_order": "ferromagnetic", "kind_of_order_is_decided_in_this_method": false}, "notes_on_the_results": {"notes": ["Both edges belong to the majority spin.", "The remaining notes are on the crystal's structure and ground state.", "The crystal's structure is within 0.1 Å of space group I4/mmm.", "The crystal's relaxation began in space group Fm-3m with 9 atoms in the primitive cell, and didn't keep that symmetry.", "The magnetic order is undecided, since the lowest states are too close to rank with confidence.", "The gap depends on the order: in r²SCAN+U and on the same k-points, another state, with opposed spins and no net moment, has a gap that is 0.08 eV wider."]}, "run_times": {"this_property": ["HSE06 single point with band energies (9 atoms, 48 k-points, bands at 3 k-points, spin-polarised): 22 s on 16 vCPUs (AMD EPYC)."]}}